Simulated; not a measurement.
{"formula": "Ba3Sc2Sb4", "space_group": "C2/m", "property": "refractive index and optical absorption", "method": {"name": "r²SCAN+rVV10 by independent particles, moved to HSE06's gap, without excitons, local fields, phonons or spin–orbit coupling", "program": "dft", "known_error": "In our tests on 54 crystals with direct gaps over 1.2 eV, it missed the refractive index measured below the gap by 3% on average, while Abbe numbers were about a quarter too high, and absorption near the edge was often only half the measured."}, "notes": ["If p, d or f levels of Sb form a band edge, spin–orbit coupling mixes them, which can brighten a weak or forbidden transition, though not one that parity forbids, and can shrink the spread between polarisations.", "Coordinates of k are in the reciprocal axes of the conventional cell."], "caution": "The crystal's structure or ground state is in some doubt; see the notes after the results.", "values": {"refractive_index_at_long_wavelengths": 3.32, "electronic_permittivity": 11.0, "refractive_index_at_589_nm": 3.39, "refractive_index_at_589_nm_by_polarisation": {"nearly perpendicular to the ab plane": 2.98, "along b": 3.21, "at 5° from a": 3.92}, "birefringence_at_long_wavelengths": 0.502, "birefringence_at_589_nm": 0.948, "abbe_number": null, "onset_of_direct_absorption_at_1_per_μm_eV": 0.66, "onset_above_band_gap_eV": 0.3, "onset_of_direct_absorption_at_10_per_μm_eV": 1.47, "direct_absorption_at_589_nm_per_μm": 21, "efficiency_of_an_ideal_solar_cell_0.5_μm_thick_by_direct_absorption_percent": 6.8}, "structure": {"cell": {"a": 18.062, "b": 4.738, "c": 8.402, "beta": 111.35}, "sites": [["Ba", "2a", 0, 0, 0], ["Ba", "4i", 0.1241, 0, 0.5438], ["Sc", "4i", 0.3262, 0, 0.017], ["Sb", "4i", 0.2174, 0, 0.2008], ["Sb", "4i", 0.4752, 0, 0.2705]], "relaxed_in": "r²SCAN+rVV10", "starting_structure": "a calculated one from the Alexandria database"}, "ground_state": {"method": "r²SCAN+rVV10", "program": "dft", "energy_above_hull_meV_per_atom": 74, "magnetic_order": "none"}, "notes_on_the_results": {"notes": ["Every transition is moved up by 0.26 eV, which makes the least direct gap 0.64 eV, as in HSE06. The band gap in HSE06 is 0.36 eV, and without phonons nothing is absorbed between the two.", "The transition across r²SCAN+rVV10's least direct gap, at a point near k = (1, 0.18, 0), is weak: its Kane energy 2|p|²/m is 0.19 eV, as a mean over polarisations. The first transition at that point whose mean Kane energy is 1 eV or more lies 2.84 eV higher.", "Some polarisation reaches 1 per μm at 0.64 eV, and at 0.81 eV all of them do, a spread of 0.17 eV. The first polarisation lies at 31° from c and the last along b, 90° apart.", "Up to 8 eV, the mean ε₂, smoothed by 0.1 eV, has peaks of 9.7 at 2.7 eV and 9.3 at 4.2 eV.", "Light of 589 nm lies above the direct gap, so the index there is the real part of a complex one, which we haven't tested and which can change fast with the wavelength. The mean index doesn't rise from 656 nm to 486, where it is 3.33 and 3.21, so it has no Abbe number.", "Sunlight (AM1.5G) offers 67.4 mA/cm² above the band gap of 0.36 eV, of which a film 500 nm thick on a mirror, with no reflection at its front, absorbs 60.0 by direct transitions. With only the radiative loss of a perfect absorber with that gap, a film's efficiency would be 6.8%.", "The onsets share the error of HSE06's gap. In our tests on 27 semiconductors to which it gave under 1 eV, HSE06 missed the measured gap by 0.2 eV on average.", "The remaining notes are on the crystal's structure and ground state.", "In r²SCAN+rVV10, a gap as narrow as this crystal's is often half the real one, or less."]}, "run_times": {"this_property": ["HSE06 single point with band energies, 2 runs (9 atoms, 48 k-points): 28 s (bands at 6 k-points) and 30 s (bands at 5 k-points) on 16 vCPUs (AMD EPYC).", "r²SCAN+rVV10 single point with independent-particle optics (9 atoms, 120 k-points, 60-point k-mesh for the optics, 138 bands, k·p interpolation between the k-points): 97 s on 4 vCPUs (AMD EPYC).", "r²SCAN+rVV10 single point with independent-particle optics (9 atoms, 120 k-points, 1 k-point for the optics, 38 empty bands): 57 s on 4 vCPUs (AMD EPYC).", "Together these used 26 vCPU-minutes."]}}